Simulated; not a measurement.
{"formula": "ScZr3Zn6", "space_group": "P2_1/m", "property": "electric field gradients and quadrupole couplings", "method": {"name": "r²SCAN", "program": "dft", "known_error": "In our tests on 74 crystals, 83 quadrupole couplings of various elements lay typically 10% from the measured ones, and within 25% four times in five, though small ones can be far off."}, "notes": ["The gradients are for atoms at rest. Vzz is the tensor's principal value of largest size. A coupling is the size of eQVzz/h, for the isotope's tabulated quadrupole moment Q (Stone, IAEA, INDC(NDS)-0833, 2021). A site's number counts its element's sites in the structure's order."], "caution": "Some of these results are doubtful; see the notes after them.", "values": {"sites": {"Sc": {"Vzz_1e21_V_per_m2": -1.31, "asymmetry": 0.31, "Vzz_axis": "at 71° to its shortest bond (to Zn)", "isotope": "45Sc", "quadrupole_coupling_size_MHz": 6.97, "highest_NQR_line_MHz": 1.48}, "Zr1": {"Vzz_1e21_V_per_m2": -1.1, "asymmetry": 0.99, "isotope": "91Zr", "quadrupole_coupling_size_MHz": 4.66, "highest_NQR_line_MHz": 1.23}, "Zr2": {"Vzz_1e21_V_per_m2": 4.12, "asymmetry": 0.68, "isotope": "91Zr", "quadrupole_coupling_size_MHz": 17.5, "highest_NQR_line_MHz": 4.89}, "Zr3": {"Vzz_1e21_V_per_m2": -4.9, "asymmetry": 0.73, "isotope": "91Zr", "quadrupole_coupling_size_MHz": 20.8, "highest_NQR_line_MHz": 5.77}, "Zn1": {"Vzz_1e21_V_per_m2": 1.72, "asymmetry": 0.93, "isotope": "67Zn", "quadrupole_coupling_size_MHz": 5.06, "highest_NQR_line_MHz": 1.35}, "Zn2": {"Vzz_1e21_V_per_m2": 1.84, "asymmetry": 0.91, "isotope": "67Zn", "quadrupole_coupling_size_MHz": 5.43, "highest_NQR_line_MHz": 1.46}, "Zn3": {"Vzz_1e21_V_per_m2": 2.8, "asymmetry": 0.36, "isotope": "67Zn", "quadrupole_coupling_size_MHz": 8.25, "highest_NQR_line_MHz": 2.41}, "Zn4": {"Vzz_1e21_V_per_m2": -2.18, "asymmetry": 0.87, "isotope": "67Zn", "quadrupole_coupling_size_MHz": 6.43, "highest_NQR_line_MHz": 1.74}, "Zn5": {"Vzz_1e21_V_per_m2": 1.82, "asymmetry": 0.43, "isotope": "67Zn", "quadrupole_coupling_size_MHz": 5.38, "highest_NQR_line_MHz": 1.56}, "Zn6": {"Vzz_1e21_V_per_m2": -3.29, "asymmetry": 0.62, "isotope": "67Zn", "quadrupole_coupling_size_MHz": 9.71, "highest_NQR_line_MHz": 2.74}}}, "structure": {"cell": {"a": 8.255, "b": 4.502, "c": 9.711, "beta": 104.68}, "sites": [["Sc", "2e", 0.0559, 0.25, 0.3913], ["Zr", "2e", 0.2351, 0.25, 0.9951], ["Zr", "2e", 0.469, 0.25, 0.6043], ["Zr", "2e", 0.6462, 0.25, 0.2054], ["Zn", "2e", 0.1424, 0.25, 0.6903], ["Zn", "2e", 0.3342, 0.25, 0.2899], ["Zn", "2e", 0.5559, 0.25, 0.9054], ["Zn", "2e", 0.7664, 0.25, 0.5075], ["Zn", "2e", 0.8566, 0.25, 0.8068], ["Zn", "2e", 0.9514, 0.25, 0.1033]], "relaxed_in": "r²SCAN", "starting_structure": "a calculated one from the Alexandria database"}, "ground_state": {"method": "r²SCAN", "program": "dft", "energy_above_hull_meV_per_atom": 85, "magnetic_order": "none"}, "notes_on_the_results": {"notes": ["At Zr1, Zr2, Zr3, Zn1, Zn2, Zn3, Zn4, Zn5 and Zn6, a coarser mesh of k-points may change the gradient by up to a quarter, or by 0.04 × 10²¹ V/m² where it is small.", "Where the asymmetry is near 1, Vzz's sign and axis say little."]}, "run_times": {"this_property": ["r²SCAN single point with electric field gradients, 2 runs (20 atoms): 60 s (270 k-points) and 63 s (540 k-points) on 16 vCPUs (Intel Xeon)."]}}